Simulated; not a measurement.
{"formula": "Hf3CuBi", "space_group": "C2/m", "property": "plasma frequency and Fermi velocity", "method": {"name": "r²SCAN", "program": "The DFT code and BoltzTraP2 26.3.1", "known_error": "In our tests on 28 metals, its plasma frequencies missed the measured ones by 13% in the median and were mostly too high, most of all in the magnets Fe and FeSn, at 1.7 and 2.6 times the measured."}, "notes": ["BoltzTraP2 interpolated the bands from 749 irreducible k-points. The sums over the Fermi surface are at 300 K, without spin–orbit coupling. The plasma frequency is Drude's, unscreened. All electrons are taken to have one mean free path λ, which isn't calculated. Correlations that make electrons heavier are left out."], "values": {"plasma_frequency_eV": 2.64, "rms_fermi_velocity_1e5_m_per_s": 2.72, "resistivity_times_mean_free_path_1e-16_ohm_m2": 20.5, "lowest_plasma_frequency_eV": 1.7, "highest_plasma_frequency_eV": 3.59, "resistivity_times_mean_free_path_along_best_axis_1e-16_ohm_m2": 11.4, "resistivity_times_mean_free_path_along_worst_axis_1e-16_ohm_m2": 40.8}, "structure": {"cell": {"a": 14.7, "b": 3.707, "c": 7.737, "beta": 91}, "sites": [["Hf", "4i", 0.0401, 0, 0.2385], ["Hf", "4i", 0.252, 0, 0.79], ["Hf", "4i", 0.4003, 0, 0.4486], ["Cu", "4i", 0.2084, 0, 0.4335], ["Bi", "4i", 0.3923, 0, 0.0612]], "relaxed_in": "r²SCAN", "starting_structure": "a calculated one from the Alexandria database"}, "ground_state": {"method": "r²SCAN", "program": "dft", "energy_above_hull_meV_per_atom": 92, "magnetic_order": "none"}, "notes_on_the_results": {"notes": ["The plasma frequency is 3.59 eV along b, 2.26 at 3° from [10−1] and 1.70 at 31° from the normal to the ab plane, with a root mean square of 2.64. On their own k-mesh, these sums have 0.76 states per eV and atom at the Fermi level.", "The resistivity times λ is 11.4 × 10⁻¹⁶ Ω m² along b, 28.9 at 6° from [10−1] and 40.8 at 28° from [101], with a harmonic mean of 20.5."]}, "run_times": {"this_property": ["r²SCAN single point with band energies, 5 runs (10 atoms, 240 k-points): from 9 s (bands at 111 k-points) to 51 s (bands at 749 k-points) on 16 vCPUs, summing to 2.7 min.", "BoltzTraP2, band interpolation and Boltzmann transport, 3 runs (10 atoms, 7 bands): from 3 s (111 irreducible k-points) to 5 s (749 irreducible k-points) on 4 vCPUs (AMD EPYC), summing to 12 s.", "Together these used 43 vCPU-minutes."]}}